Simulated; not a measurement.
{"material": "A free film of polar orthorhombic (Pca2₁) Hf0.5Zr0.5O2 with (111) faces, 5 layers of cations thick, at its crystal's own lattice, with 1 × (OH⁻ added on the polarisation's positive face and H⁺ added on its negative one) in the cell", "series": ["A free film of a compound in the phase polar orthorhombic (Pca2₁) with (111) faces, 5 layers of cations thick, at its crystal's own lattice, with 1 × (OH⁻ added on the polarisation's positive face and H⁺ added on its negative one) in the cell. What changes is the compound.", "A free film of polar orthorhombic (Pca2₁) Hf0.5Zr0.5O2 with (111) faces, 5 layers of cations thick, at its crystal's own lattice. What changes is what cancels the polarisation's bound charge.", "A free film of polar orthorhombic (Pca2₁) Hf0.5Zr0.5O2 with (111) faces, at its crystal's own lattice, with 1 × (OH⁻ added on the polarisation's positive face and H⁺ added on its negative one) in the cell. What changes is the thickness.", "A free film of polar orthorhombic (Pca2₁) Hf0.5Zr0.5O2 with (111) faces, 5 layers of cations thick, with 1 × (OH⁻ added on the polarisation's positive face and H⁺ added on its negative one) in the cell. What changes is the strain.", "A free film of polar orthorhombic (Pca2₁) Hf0.5Zr0.5O2 with (111) faces, 5 layers of cations thick, at its crystal's own lattice, with n × (OH⁻ added on the polarisation's positive face and H⁺ added on its negative one) in the cell. What changes is the number n."], "method": "Plane-wave PAW DFT in VASP 6.6.1, with static nuclei and a 600 eV cutoff, on a neutral periodic film of Zr10Hf10O41H2 with 14 Å of vacuum and a dipole correction. It was cut from the crystal's r²SCAN+rVV10 structure (indexed on a cell of 5.248, 5.039 and 5.061 Å at 90.0°, 90.2° and 90.0°), with a face of 7.142 × 7.275 Å at 60.9°. Hf and Zr fill alternate planes, which cross the film. Energies are on a 1×2 k-mesh that is shifted off Γ. Levels are on a 2×2 one with Γ, which can miss a band's edge, and so are HSE06's energies, as differences from r²SCAN+rVV10's. One-shot HSE06 is HSE06's energy and levels on r²SCAN+rVV10's orbitals, without self-consistency. There is no vibrational energy, substrate or electrode. The learned potential PET-MAD, with an electrostatic term of ours, relaxed 792 arrangements of a face on 1 cut of the crystal, with the inside held, and then 48 whole films. It also relaxed 2 starts made from the forms that like films take at another thickness or strain, in a smaller cell or in a like compound, or from its own with Hf and Zr exchanged. With steps from PET-MAD, r²SCAN+rVV10 relaxed 4 structures, and this is the lowest that keeps the phase. The others ended +0.03, +0.09 and +0.20 eV from it. No larger cell was searched, and no other phase unless this film or a like one fell into it. Every atom was free, with no symmetry. The other functionals' values are single points on that structure and on its crystal's. By our own marks, a film keeps its phase if at most a twentieth of its middle layers' bonds break, as few are new, and as vectors they lie within 0.35 Å of the crystal's on average. A bond that moves by over 1.2 Å counts as broken.", "known_errors": ["We have no measured energy for this sort of ending.", "The crystals' ionisation energies in HSE06, one-shot or self-consistent, against 9 from photoemission on oxides and GaN: 7% off on average (our mark is 10%), and 3 are too large in size; the changes between them are 71% off (mark 50%), and 24 of 27 go the right way. This missed our marks.", "A search with twice the effort, from another seed, found a lower form, by over 0.02 J/m², in 3 of 34 films with an ending or moved ions that keep their phase. The largest gain was 0.09 J/m², or 8% of their mean surface energy.", "The records give the forms so found, but a film with no such start may have missed as much.", "With hydrogen on the faces, the levels depend on which of several nearly tied arrangements is lowest. In 33 of our first 94 watered films with several forms, those within 0.1 eV of each other differed by over 0.5 eV in the vacuum's step, and by up to 1.9 eV, or 30% of an ionisation energy.", "In PBEsol, Quantum ESPRESSO's energies for each area differ from VASP's by 1.1% on average, in 82 of our bare films.", "On average over the 306 of our bare Hf0.5Zr0.5O2 films that had both, one-shot HSE06 differs from self-consistent HSE06 by 0.2% in the energy for each area, +0.05 eV (+0.6%) in the ionisation energy and +0.13 eV (+2.4%) in the gap."], "thickness_at_the_crystal's_density_nm": 1.47, "r²SCAN+rVV10_phase": "Of the 53 bonds that its middle has as cut, it has broken 0, and it has made 0 new. As vectors they lie 0.03 Å from the crystal's. The coordination there is 6.8. So it keeps its phase.", "energies": {"about": "The film's energy over that of its crystal and the gases, for the area of its two faces, so it's their mean. The cell takes up 1 H2O, as free molecules at 0 K.", "surface_energy_J_per_m2": {"r²SCAN+rVV10": 1.224, "r²SCAN": 1.012, "PBEsol": 0.966, "LDA": 1.134, "one-shot HSE06": 0.947, "spread_as_percent_of_the_main_value": 23}, "the_compound's_usual_phase": "monoclinic (P2₁/c)", "the_film's_energy_over_that_phase's_crystal_and_the_gases_meV_per_cation": {"r²SCAN+rVV10": 385.6, "r²SCAN": 341.3, "PBEsol": 328.8, "LDA": 364.6, "one-shot HSE06": 334.5}, "its_own_crystal's_part_of_that_meV_per_cation": {"r²SCAN+rVV10": 38.7, "r²SCAN": 54.6, "PBEsol": 55.2, "LDA": 43.3, "one-shot HSE06": 66.1}, "energy_of_the_change_from_the_bare_film_eV": {"for": "each pair of charges", "r²SCAN+rVV10": -2.481, "r²SCAN": -2.275, "PBEsol": -2.18, "LDA": -2.585, "one-shot HSE06": -1.971, "methods_agree_on_the_sign": "yes"}}, "r²SCAN+rVV10_stress": {"about": "The film's stress beyond its crystal's, as the mean of its two faces. It's positive where a face would shrink, and x is along the cell's first axis.", "surface_stress_N_per_m": {"xx": 5.31, "yy": 2.9, "xy": 0.14}}, "r²SCAN+rVV10_polarisation": {"the_crystal's_bound_charge_by_formal_charges": "0.87 e on each face of the cell (31 μC/cm²), positive on the bottom", "opposite_charge_of_the_moved_ions_e": 1, "cations'_mean_shift_against_the_anions_along_x_y_and_the_normal_A": {"in_the_crystal": [0.204, -0.127, -0.16], "in_the_film's_middle": [0.205, -0.135, -0.178]}, "about_that_shift": "The film's is the crystal's, plus the mean change in each middle cation's offset from the centre of the 8 anions that are its nearest in the unstrained crystal. ", "that_shift_in_the_middle_along_the_crystal's_as_percent_of_it": 105}, "levels_eV": {"the_top's_vacuum_over_the_bottom's": {"r²SCAN+rVV10": -0.54, "r²SCAN": -0.54, "PBEsol": -0.5, "LDA": -0.5}, "about_the_edges": "Against the vacuum beside each face. The film's own edges are its last filled and first empty levels, wherever in the film they lie. The crystal's edges are those of the bulk, placed by the mean potential at the middle layers' cations, so they leave out surface states and confinement.", "the_film's_own_edges": {"r²SCAN+rVV10": {"top": {"ionisation_energy": 6.02, "electron_affinity": 1.88}, "bottom": {"ionisation_energy": 6.57, "electron_affinity": 2.43}, "gap": 4.14}, "one-shot HSE06": {"top": {"ionisation_energy": 6.79, "electron_affinity": 1.41}, "bottom": {"ionisation_energy": 7.34, "electron_affinity": 1.95}, "gap": 5.38}}, "the_crystal's_edges": {"r²SCAN+rVV10": {"top": {"ionisation_energy": 6.42, "electron_affinity": 1.87}, "bottom": {"ionisation_energy": 6.97, "electron_affinity": 2.42}, "gap": 4.55}, "one-shot HSE06": {"top": {"ionisation_energy": 7.17, "electron_affinity": 1.39}, "bottom": {"ionisation_energy": 7.72, "electron_affinity": 1.94}, "gap": 5.78}}, "change_in_the_crystal's_ionisation_energy_from_the_bare_film_as_the_faces'_mean": {"r²SCAN+rVV10": -0.62, "one-shot HSE06": -0.62, "methods_agree_on_the_sign": "yes"}}, "r²SCAN+rVV10_structure": {"about": "Coordinations are Hoppe's effective ones, with their weighted bond lengths. An anion's charge is Bader's, with its hydrogens'. A face's anions are those down to 1.2 Å under its outer layer of cations.", "space_group_within_0.05_A": "P1", "its_cut_leaves_two_like_faces": false, "the_crystal": {"coordination": 6.8, "bond_A": 2.139, "bader_charge_e": 2.67, "anions": ["4 O on 3 cations at 2.11 Å, -1.33 e", "4 O on 4 cations at 2.18 Å, -1.35 e"]}, "layers_of_cations_from_the_top": {"coordination": [5.9, 6.8, 6.8, 6.7, 6.0], "bond_A": [2.119, 2.139, 2.14, 2.139, 2.14], "bader_charge_e": [2.65, 2.68, 2.67, 2.67, 2.65]}, "spacings_between_them_A": [2.936, 2.949, 2.94, 2.96], "their_changes_from_the_crystal's_percent": [-0.4, 0.0, -0.3, 0.4], "each_face's_anions_and_any_foreign_ones_inside": {"top": ["1 O on 2 cations at 2.00 Å, -1.27 e", "4 O on 3 cations at 2.15 Å, -1.34 e", "2 O on 4 cations at 2.18 Å, -1.33 e", "1 OH on 2 cations at 2.20 Å, -0.71 e"], "bottom": ["1 O on 2 cations at 2.02 Å, -1.28 e", "4 O on 3 cations at 2.18 Å, -1.33 e", "2 O on 4 cations at 2.19 Å, -1.35 e", "1 OH on 2 cations at 2.26 Å, -0.69 e"]}, "cell_A": [[7.142, 0.0, 0.0], [3.541, 6.355, 0.0], [0.0, 0.0, 29.9]], "fractional_positions": {"H": "0.2855 0.3171 0.7651; 0.3840 0.8441 0.2349", "O": "0.2430 0.2705 0.7389; 0.7361 0.9758 0.7268; 0.3086 0.8667 0.7196; 0.7957 0.3387 0.7174; 0.1380 0.6483 0.7029; 0.6715 0.6896 0.6771; 0.1319 0.1863 0.6656; 0.5052 0.2778 0.6637; 0.9287 0.9592 0.6381; 0.3982 0.6576 0.6277; 0.9874 0.5477 0.6241; 0.4755 0.9967 0.6197; 0.7992 0.3444 0.6025; 0.3312 0.3661 0.5781; 0.7945 0.8648 0.5681; 0.1743 0.9561 0.5645; 0.5831 0.6426 0.5390; 0.0511 0.3492 0.5298; 0.6483 0.2299 0.5264; 0.1347 0.6806 0.5208; 0.4578 0.0278 0.5045; 0.9920 0.0482 0.4800; 0.4530 0.5436 0.4692; 0.8252 0.6451 0.4655; 0.2413 0.3232 0.4403; 0.7064 0.0371 0.4321; 0.3128 0.9119 0.4283; 0.7958 0.3639 0.4221; 0.1139 0.7118 0.4093; 0.6526 0.7310 0.3792; 0.1104 0.2277 0.3701; 0.4874 0.3277 0.3660; 0.8868 0.0097 0.3444; 0.3397 0.7411 0.3388; 0.9793 0.5921 0.3285; 0.4474 0.0508 0.3237; 0.7591 0.4117 0.3023; 0.3146 0.4022 0.2773; 0.7732 0.9023 0.2720; 0.0773 0.0575 0.2706; 0.4418 0.7266 0.2553", "Hf": "0.9828 0.0023 0.7013; 0.9860 0.4746 0.6935; 0.6648 0.6796 0.6014; 0.6485 0.1683 0.5997; 0.3253 0.3582 0.5034; 0.3128 0.8470 0.4996; 0.9855 0.0397 0.4052; 0.9709 0.5333 0.4009; 0.6425 0.7343 0.3063; 0.6338 0.2057 0.3026", "Zr": "0.4754 0.0210 0.6939; 0.4716 0.5510 0.6924; 0.1442 0.2166 0.5955; 0.1312 0.7089 0.5917; 0.8013 0.9028 0.4972; 0.7913 0.3908 0.4936; 0.4591 0.5851 0.3989; 0.4516 0.0749 0.3954; 0.1221 0.2750 0.3024; 0.1230 0.7733 0.2932"}}, "run_times": ["a crystal's r²SCAN+rVV10 relaxation in VASP, with steps from PET-MAD, 2 runs (12 atoms): 255 to 281 s each on 16 vCPUs (AMD EPYC, Intel Xeon).", "a search of the faces with the learned potential PET-MAD, 5 runs (60 to 63 atoms): 336 to 644 s each on 16 vCPUs (AMD EPYC).", "a film's r²SCAN+rVV10 relaxation in VASP, with steps from PET-MAD, 7 runs (60 to 63 atoms): 705 to 1,320 s each on 16 vCPUs (AMD EPYC, Intel Xeon).", "relaxations with the learned potential PET-MAD, 3 runs (60 to 63 atoms): 43 to 122 s each on 8 vCPUs (AMD EPYC, Intel Xeon).", "a film's single points in VASP, in r²SCAN+rVV10, r²SCAN, PBEsol and the LDA, with Bader's charges by critic2, 2 runs (60 to 63 atoms): 1,193 to 1,419 s each on 16 vCPUs (AMD EPYC).", "a film's one-shot HSE06 single point in VASP, after one in r²SCAN+rVV10, 2 runs (60 to 63 atoms): 1,183 to 1,571 s each on 16 vCPUs (AMD EPYC, Intel Xeon).", "a crystal's single points in VASP, in r²SCAN+rVV10, r²SCAN, PBEsol and the LDA, with Bader's charges by critic2 (12 atoms): 248 s on 8 vCPUs (AMD EPYC).", "a crystal's one-shot HSE06 single point in VASP, after one in r²SCAN+rVV10, 3 runs (12 atoms): 174 to 248 s each on 8 vCPUs (AMD EPYC).", "a crystal's single points in VASP, in r²SCAN+rVV10, r²SCAN, PBEsol and the LDA, with Bader's charges by critic2, 2 runs (12 atoms): 169 to 322 s each on 16 vCPUs (AMD EPYC).", "a molecule's r²SCAN+rVV10 relaxation in VASP, and its single points in the other functionals (3 atoms): 457 s on 16 vCPUs (AMD EPYC)."]}